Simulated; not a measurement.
{"formula": "KDyS2", "space_group": "R-3m", "property": "point defect", "of": {"defect": "Dy vacancy"}, "method": {"name": "HSE06 supercell at one k-point, with the atoms held where r²SCAN+rVV10 left them after a search in PBEsol, and corrected for its size", "program": "VASP 6.6.1, with our DFT code for the band gap and the permittivities, and pydefect 0.10.1 for the correction", "known_error": "This sort of defect wasn't checked systematically, but donors' levels deeper than 0.1 eV were 0.3 eV from measured ones on average, and anion vacancies' 0.5 eV; it binds localised holes less deeply than our study in r²SCAN, by up to 2 eV in the widest gaps."}, "notes": ["Charges from +3 to −3 were calculated, in a supercell of 48 atoms whose images lie 11.1 Å apart. There, at one mean-value k-point, away from Γ, VASP relaxed 45 defect structures with PBEsol, and then, with r²SCAN+rVV10, the best at each charge that the defect held. A relaxation stops, often at its first step in the second functional, once it is predicted to gain under 4 meV more in the first or 8 meV in the second, and that gain is counted. One that runs out of steps may have up to 50 meV left. The size correction (after Kumagai and Oba) uses a static permittivity of 6.9 to 13.2 by axis.", "The remaining notes are on the crystal's structure and ground state.", "Dy is calculated as trivalent, with its 4f electrons held in the core, so their moment and levels are left out. Its PAW file is pslibrary's, regenerated with an added f projector that was set by agreement with VASP.", "The gap in r²SCAN+rVV10 is usually too narrow, but the 4f levels that are left out, above all Pr's and Tb's, can really lie inside a wide gap, and make the real one narrower still."], "caution": "Some of these results are doubtful; see the notes after them.", "values": {"stable_charges": null, "transition_levels": null}, "structure": {"cell": {"a": 4.016, "c": 21.791}, "sites": [["K", "3a", 0, 0, 0], ["Dy", "3b", 0, 0, 0.5], ["S", "6c", 0, 0, 0.2347]], "relaxed_in": "r²SCAN+rVV10", "starting_structure": "a measured one from the Crystallography Open Database"}, "ground_state": {"method": "r²SCAN+rVV10", "program": "our DFT code", "energy_above_hull_meV_per_atom": 0, "magnetic_order_without_4f_moments": "none"}, "notes_on_the_results": {"notes": ["VASP then ran HSE06 on eight of the defect's structures and on the perfect cell, with the atoms held. Those are the states that were stable in r²SCAN or might become so, and the hybrid hasn't tested any other charge. The valence-band top is the perfect cell's highest level, moved by r²SCAN's step from its k-point to the true top, and the gap of 3.2 eV is HSE06's by our DFT code. The 4f electrons of Dy are held in the core, so any band edge, level or trapping that they would bring is left out.", "Its levels in HSE06 aren't settled, since not every run finished soundly.", "Counting from the valence-band top, the study from r²SCAN+rVV10's energies, in the same gap, has (+3/+1) at 0.36 eV; (+1/−2) unsettled at 1.13 eV; (−2/−3) at 1.60 eV. That study's energy at a charge of −2 isn't plain r²SCAN's, whose self-interaction tends to spread a carrier. The trapped hole's energy is taken from its orbital, as calculated in the same structure without that carrier.", "These further numbers aren't settled. By HSE06's own states, at +3, +2, +1, 0, −1, −2 and −3, (+3/+1) lies 0.44 eV above the valence-band top, the metastable (−2/−3) lies 1.15 eV above the valence-band top, (+1/−1) lies 1.25 eV above the valence-band top and (−1/−3) lies 1.49 eV above the valence-band top.", "The remaining notes are on the crystal's structure and ground state.", "Learned potentials relaxed some other structures of this formula and put them higher, and DFT didn't calculate them, so one may still be lower."]}, "run_times": {"this_property": ["Our DFT code, r²SCAN single point, 2 runs (4 atoms): 6 s (108 k-points) and 8 s (400 k-points) on 4 vCPUs (AMD EPYC).", "Our DFT code, r²SCAN single point with band energies, 3 runs (4 atoms): from 6 s (108 k-points, bands at 8 k-points) to 8 s (108 k-points, bands at 68 k-points) on 4 vCPUs (AMD EPYC), summing to 20 s.", "Our DFT code, HSE06 single point (4 atoms, 108 k-points): 11 s on 16 vCPUs (AMD EPYC).", "Our DFT code, r²SCAN DFPT Γ-point phonons, permittivity and Born charges with their ground state (4 atoms, 108 k-points, 256-point k-mesh for the field's response in a reduced basis, 400-point k-mesh for the sum of the electric susceptibility): 2.8 min on 4 vCPUs (AMD EPYC).", "pydefect, finite-size charge corrections, 60 runs: 2 to 4 s each on 4 vCPUs (AMD EPYC), summing to 2.5 min.", "Its runs, timed or not, include those on the perfect crystal, and the semilocal search for the defect's structures."]}}